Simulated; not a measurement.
{"formula": "Y4Co2Sn5", "space_group": "C2/m", "property": "magnetic ground state among collinear orders", "method": {"name": "r²SCAN", "program": "dft", "known_error": "On metals of V to Ni other than oxides and halides in our tests, it told rightly whether a magnet has a net moment or is an antiferromagnet in 82 of 96, made strong magnets' net moments 14% too large on average, and gave moments to 13 of 22 that have no magnetic order. Its competing phases and elements may have used any of our builds. Put on one zero, their energies agreed within 0.13 meV per atom in nine of ten, but about one magnetic run in fifty ended in another state."}, "notes": ["The moments are spins alone, and a site's is that within a sphere whose radius is about 0.4 of its atom's shortest bond.", "A label such as Y1 counts that element's sites, in the structure's order.", "The values with spin–orbit coupling rest on a further run, with no atom moved and the spins started along c. All the others leave it out.", "r²SCAN puts the magnetic metals Cr, Fe and Co too low in energy beside many of their compounds, so one that has been made can seem unstable, most of all where that element is among its competing phases.", "Plain r²SCAN's moments in the antiferromagnetic metals that we tested were about right where the measured ones are large, but 1 to 2 μB too high where those are about 2 μB or less. Plain r²SCAN also gives moments, small or large, to many metals that have no magnetic order."], "caution": "Some of these results are doubtful; see the notes after them.", "values": {"magnetic_order": "antiferromagnetic", "kind_of_order_is_decided_in_this_method": true, "net_moment_μB_per_formula_unit": 0.0, "site_moments_μB": {"Y1": [0.04, -0.04], "Co": [1.32, -1.32]}, "with_spin_orbit": {"sizes_of_spin_moments_μB": {"Co": 1.32}}, "without_it_on_the_same_k_points": {"sizes_of_spin_moments_μB": {"Co": 1.33}}, "list_of_orders": [{"order": "spins opposed in half of the Co–Co pairs at 4.20 Å, none at 5.08 Å and none at 6.59 Å", "energy_meV_per_magnetic_atom": -23}, {"order": "the ground state's order (spins opposed in half of the Co–Co pairs at 4.20 Å, all at 5.08 Å and none at 6.59 Å)", "energy_meV_per_magnetic_atom": -19.9}, {"order": "spins opposed in half of the Co–Co pairs at 4.20 Å, none at 5.08 Å and all at 6.59 Å", "energy_meV_per_magnetic_atom": -19.8}, {"order": "spins opposed in half of the Co–Co pairs at 4.20 Å, all at 5.08 Å and all at 6.59 Å", "energy_meV_per_magnetic_atom": -13.5}, {"order": "parallel spins", "energy_meV_per_magnetic_atom": 0}, {"order": "spins opposed in all of the Co–Co pairs at 4.20 Å, all at 5.08 Å and none at 6.59 Å", "energy_meV_per_magnetic_atom": 14.9}]}, "structure": {"cell": {"a": 14.008, "b": 4.399, "c": 10.706, "beta": 128.21}, "sites": [["Y", "4i", 0.0668, 0, 0.7171], ["Y", "4i", 0.3278, 0, 0.7122], ["Co", "4i", 0.2308, 0, 0.1472], ["Sn", "2a", 0, 0, 0], ["Sn", "4i", 0.3507, 0, 0.0266], ["Sn", "4i", 0.3752, 0, 0.4556]], "relaxed_in": "r²SCAN", "starting_structure": "a guess, made by putting other elements into another crystal's structure, and relaxing or resizing it with learned potentials"}, "ground_state": {"method": "r²SCAN", "program": "dft", "energy_above_hull_meV_per_atom": 32}, "notes_on_the_results": {"notes": ["By their coarse meshes of k-points, the list's energies can be several meV off.", "Spins are opposed in half of the Co–Co pairs at 4.14 Å and in all at 4.40 Å. The spins form alternating (112) layers, 2.6 Å apart.", "This is the lowest state found from 13 collinear starts. The list's distances and energies, per Co, are from rougher runs with fewer k-points, on the structure relaxed from parallel spins. With the two compared states relaxed and with the full k-points, this state lies 33 meV per Co below parallel spins. The order that is lowest in the list has no final run to set against this one, so the pattern of the opposed spins is in doubt. The list leaves out further states, from −1.7 up.", "In its magnetic order, a distortion strains the crystal by up to 0.3% and shifts atoms by up to 0.02 Å, which is averaged out in the structure that is given."]}}